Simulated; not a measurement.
{"series": "Capture at the (-1/-2) level of O_i in bixbyite In₂O₃, alone and with a neighbouring defect", "what_changes": "the neighbour", "about": "These values are gathered from the members' own records, and the series may have further members that aren't given here. A pair of members is compared in the methods that have both. The methods disagree on it if two put it in opposite orders, each by more than any stated margin, and it's otherwise too close to tell if one is within that margin. Signs are counted likewise. A percentage is null where the mean size is within the margin. Agreement between methods doesn't show that they're right.", "quantities": [{"quantity": "the level above the valence band, in eV", "methods_and_checks": ["DFT, in supercells of 120 to 224 sites, with the screened hybrid HSE06, r²SCAN with 1/ε∞ of exact exchange (DD-r²SCAN), the middle-range hybrid HISS and plain r²SCAN. Each has its own band edges and its own curves, along the line between the two charges' minima. A small v is a vacancy. HSE06's levels passed their lab check, missing 55 measured ones, mostly in Si, Ge and GaN, by 0.13 eV on average (10% of the gap), while HISS's and r²SCAN's failed it. HSE06's differences within a host missed by 0.14 eV, nearly their own mean size, its only three in oxides were about 0.4 eV too shallow, and no gate oxide or silicon nitride was checked."], "members": [{"member": "O_i", "note": "-1 is never the stable charge.", "HSE06": 2.03, "DD-r²SCAN": 2.56, "HISS": 2.45, "r²SCAN": 1.44}, {"member": "O_i–O_i", "note": "-1 is never the stable charge. Its own record has further notes.", "HSE06": 1.95, "DD-r²SCAN": 2.47, "HISS": 2.36, "r²SCAN": 1.36}], "agreement": {"margin": 0.03, "all methods": {"on_each_member's_sign": {"agree": 2, "disagree": 0}, "on_each_pair's_order": {"agree": 1, "disagree": 0}}, "DD-r²SCAN against HSE06": {"on_each_member's_sign": {"agree": 2, "disagree": 0}, "on_each_pair's_order": {"agree": 1, "disagree": 0}, "mean_difference": 0.525, "mean_absolute_difference_as_percent_of_the_mean_size": 26.4, "mean_absolute_difference_in_changes_between_members_as_percent_of_their_mean_size": 12.5}, "HISS against HSE06": {"on_each_member's_sign": {"agree": 2, "disagree": 0}, "on_each_pair's_order": {"agree": 1, "disagree": 0}, "mean_difference": 0.415, "mean_absolute_difference_as_percent_of_the_mean_size": 20.9, "mean_absolute_difference_in_changes_between_members_as_percent_of_their_mean_size": 12.5}, "r²SCAN against HSE06": {"on_each_member's_sign": {"agree": 2, "disagree": 0}, "on_each_pair's_order": {"agree": 1, "disagree": 0}, "mean_difference": -0.59, "mean_absolute_difference_as_percent_of_the_mean_size": 29.6, "mean_absolute_difference_in_changes_between_members_as_percent_of_their_mean_size": 0.0}}}, {"quantity": "the mean of the two charges' relaxation energies, in eV", "methods_and_checks": ["DFT, in supercells of 120 to 224 sites, with the screened hybrid HSE06, r²SCAN with 1/ε∞ of exact exchange (DD-r²SCAN), the middle-range hybrid HISS and plain r²SCAN. Each has its own band edges and its own curves, along the line between the two charges' minima. A small v is a vacancy. These missed their lab check: 20 in HSE06, mostly in GaN, were too large by 0.17 eV on average (53% of their mean), as an offset and not a factor, though changes within a host were good to 28%."], "members": [{"member": "O_i", "note": "-1 is never the stable charge.", "HSE06": 1.28, "DD-r²SCAN": 1.38, "HISS": 1.52, "r²SCAN": 0.97}, {"member": "O_i–O_i", "note": "-1 is never the stable charge. Its own record has further notes.", "HSE06": 1.26, "DD-r²SCAN": 1.37, "HISS": 1.49, "r²SCAN": 0.93}], "agreement": {"margin": 0.03, "all methods": {"on_each_member's_sign": {"agree": 2, "disagree": 0}, "on_each_pair's_order": {"agree": 0, "disagree": 0, "too_close_to_tell": 1}}, "DD-r²SCAN against HSE06": {"on_each_member's_sign": {"agree": 2, "disagree": 0}, "on_each_pair's_order": {"agree": 0, "disagree": 0, "too_close_to_tell": 1}, "mean_difference": 0.105, "mean_absolute_difference_as_percent_of_the_mean_size": 8.3, "mean_absolute_difference_in_changes_between_members_as_percent_of_their_mean_size": null}, "HISS against HSE06": {"on_each_member's_sign": {"agree": 2, "disagree": 0}, "on_each_pair's_order": {"agree": 0, "disagree": 0, "too_close_to_tell": 1}, "mean_difference": 0.235, "mean_absolute_difference_as_percent_of_the_mean_size": 18.5, "mean_absolute_difference_in_changes_between_members_as_percent_of_their_mean_size": null}, "r²SCAN against HSE06": {"on_each_member's_sign": {"agree": 2, "disagree": 0}, "on_each_pair's_order": {"agree": 0, "disagree": 0, "too_close_to_tell": 1}, "mean_difference": -0.32, "mean_absolute_difference_as_percent_of_the_mean_size": 25.2, "mean_absolute_difference_in_changes_between_members_as_percent_of_their_mean_size": null}}}, {"quantity": "the classical barrier to capturing an electron, in eV, where the level is in the gap and the curves give one under 2.5", "methods_and_checks": ["DFT, in supercells of 120 to 224 sites, with the screened hybrid HSE06, r²SCAN with 1/ε∞ of exact exchange (DD-r²SCAN), the middle-range hybrid HISS and plain r²SCAN. Each has its own band edges and its own curves, along the line between the two charges' minima. A small v is a vacancy. These missed their lab check: half of 16 in HSE06 were 0.12 to 2.3 eV where the measured activation energy is under 0.09, so a high one doesn't show that the real capture is slow."], "members": [{"member": "O_i", "note": "-1 is never the stable charge.", "DD-r²SCAN": 0.05, "HISS": 0.05}, {"member": "O_i–O_i", "note": "-1 is never the stable charge. Its own record has further notes.", "DD-r²SCAN": 0.04, "HISS": 0.03}]}, {"quantity": "the classical barrier to capturing a hole, in eV, where the level is in the gap and the curves give one under 2.5", "methods_and_checks": ["DFT, in supercells of 120 to 224 sites, with the screened hybrid HSE06, r²SCAN with 1/ε∞ of exact exchange (DD-r²SCAN), the middle-range hybrid HISS and plain r²SCAN. Each has its own band edges and its own curves, along the line between the two charges' minima. A small v is a vacancy. These missed their lab check: half of 16 in HSE06 were 0.12 to 2.3 eV where the measured activation energy is under 0.09, so a high one doesn't show that the real capture is slow."], "members": [{"member": "O_i", "note": "-1 is never the stable charge. HSE06's, DD-r²SCAN's, HISS's and r²SCAN's rest on an extended curve."}, {"member": "O_i–O_i", "note": "-1 is never the stable charge. Its own record has further notes. HSE06's is 0.2 to 0.3, by where the extension begins. DD-r²SCAN's and HISS's rest on an extended curve."}]}]}